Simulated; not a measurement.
{"formula": "TaNbNiP", "space_group": "P2_1/m", "property": "plasma frequency and Fermi velocity", "method": {"name": "r²SCAN", "program": "The DFT code and BoltzTraP2 26.3.1", "known_error": "In our tests on 28 metals, its plasma frequencies missed the measured ones by 13% in the median and were mostly too high, most of all in the magnets Fe and FeSn, at 1.7 and 2.6 times the measured."}, "notes": ["BoltzTraP2 interpolated the bands from 494 irreducible k-points. The sums over the Fermi surface are at 300 K, without spin–orbit coupling. The plasma frequency is Drude's, unscreened. All electrons are taken to have one mean free path λ, which isn't calculated. Correlations that make electrons heavier are left out."], "structure": {"cell": {"a": 4.994, "b": 3.494, "c": 7.003, "beta": 110.05}, "sites": [["Ta", "2e", 0.1963, 0.25, 0.4243], ["Nb", "2e", 0.1905, 0.25, 0.9255], ["Ni", "2e", 0.641, 0.25, 0.2863], ["P", "2e", 0.6395, 0.25, 0.7844]], "relaxed_in": "r²SCAN", "starting_structure": "a calculated one from the Open Quantum Materials Database"}, "values": {"plasma_frequency_eV": 3.49, "rms_fermi_velocity_1e5_m_per_s": 3.75, "resistivity_times_mean_free_path_1e-16_ohm_m2": 15.8, "lowest_plasma_frequency_eV": 2.84, "highest_plasma_frequency_eV": 4.02, "resistivity_times_mean_free_path_along_best_axis_1e-16_ohm_m2": 11.9, "resistivity_times_mean_free_path_along_worst_axis_1e-16_ohm_m2": 24.4}, "ground_state": {"method": "r²SCAN", "program": "dft", "energy_above_hull_meV_per_atom": 15, "magnetic_order": "none"}, "notes_on_the_results": {"notes": ["The plasma frequency is 4.02 eV along b, 3.49 at 6° from the normal to the bc plane and 2.84 at 6° from c, with a root mean square of 3.49. On their own k-mesh, these sums have 0.48 states per eV and atom at the Fermi level.", "The resistivity times λ is 11.9 × 10⁻¹⁶ Ω m² along b, 15.5 at 5° from the normal to the bc plane and 24.4 at 5° from c, with a harmonic mean of 15.8."]}, "run_times": {"this_property": ["r²SCAN single point with band energies, 3 runs (8 atoms, 378 k-points): from 8 s (bands at 180 k-points) to 12 s (bands at 494 k-points) on 16 vCPUs (AMD EPYC), summing to 30 s.", "BoltzTraP2, band interpolation and Boltzmann transport, 2 runs (8 atoms, 5 bands): 3 s (180 irreducible k-points) and 4 s (494 irreducible k-points) on 4 vCPUs (AMD EPYC).", "Together these used 8.5 vCPU-minutes."]}}